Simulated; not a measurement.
{"fragment": "C", "formula": "C", "covered_by": "N*, 4 in the cell, or 4.4 a nm²", "face": "CoAl(110)", "about": "Part of a network of reactions for the thermal atomic layer deposition of CoAl on itself. The slab was cut from the crystal at rev-vdW-DF2's lattice (a = 2.839 Å), and is 6.2 Å thick, with its lowest 50% of atoms held and Al and Co outermost. It's the face that NiAl and RhAl have lowest in rev-vdW-DF2, and its surface energy is 5% above that of CoAl's own lowest, (210), at the middle of the film's range of chemical potentials. In rev-vdW-DF2's tests of this slab with Cl, CO and an adatom, a finer k-mesh than the energies' moved an energy of adsorption by up to 0.02 eV (0.8%), a wider cell (where the site was the same) by 0.006 eV (0.3%), and more held layers by 0.04 eV (1.9%), where the percentages are of those energies' mean size. The clean slab has no moment in rev-vdW-DF2, but r²SCAN+rVV10 has a magnetic state that is 41 meV an atom lower, which isn't used.", "method": "Plane-wave PAW DFT in our DFT code. rev-vdW-DF2 made the structures and vibrations, from starts that learned potentials proposed, and r²SCAN+rVV10, optB88-vdW and RPBE are single points on those structures. optB88-vdW is close kin to rev-vdW-DF2, so their agreement shows little. RPBE has no dispersion, so it binds large fragments too weakly, to the slab and to each other. A star marks what is adsorbed. Energies are electronic, with no zero-point energy unless they say so. PET-MAD ran with D3 dispersion. The slab is Al32Co32, with its lowest 32 atoms held, in a cell of 0.91 nm² by 20 Å, with a dipole correction. Its k-mesh is 2×2 shifted for structures and 3×3 shifted for energies, which are extrapolated from a Gaussian smearing of 0.2 eV. Each energy had a search for lower electronic states. rev-vdW-DF2's also tested for a magnet, and the other methods have spin only where it found one. In a bond or a structure the slab's atoms are marked (s) and the layer's (l), and z is from the slab's highest atom under the layer alone. Atoms count as bonded within 1.22 times the sum of their covalent radii plus 0.1 Å, and hollows of different stacking aren't told apart. Wavenumbers are with the slab held still, so by the reduced mass the stretch of a bond to one of its atoms is too low, by up to about half where that atom is much the lighter. The layer is held still too, so the stretch of a heavy atom's bond to one of its light atoms can be several times too low. The layer's copies are spectators, and whatever the equation names is added to them. Every structure has that same count, which stay whole on the slab but are arranged anew, and its energy is taken against the layer alone, as its own search arranged it, which needn't be the lowest way. What is added can squeeze the spectators into the rest of a small cell, which can cost more than on a wide face at this coverage. Only a metal atom that is added, bare or in a complex, may bond to spectators, and not if one of its ligands is their like. Any other bond to one counts as another species, and so as another step. Whether such a layer would form, or last at a process's temperature, isn't tested here.", "the_layer_alone_in_rev-vdW-DF2": {"copies_by_their_bonds": {"N to 2 Al and 2 Co": 2, "N to 1 Al and 2 Co": 2}}, "known_errors": ["Against 9 binding energies of H, O and small molecules on Ru, Rh and Ir, derived from measurements, the mean absolute error was 0.33 eV (29% of the mean size) in rev-vdW-DF2, 0.49 (43%) in r²SCAN+rVV10, 0.33 (29%) in optB88-vdW and 0.29 (25%) in RPBE. In rev-vdW-DF2, all of them were too strong. RPBE's error is mostly that of NH₃ and two alkanes, which it binds too weakly or not at all. In rev-vdW-DF2, 7 differences between them of over 0.2 eV (0.61 on average) were 25% off, and 100% had the right sign. So rev-vdW-DF2 missed our pass mark (0.2 eV and 25%, with differences under 50% off and 85% right in sign). Trends between faces are barely tested. No measured case had a halogen, a precursor or a large ligand, or was on Mo or a compound.", "That check is of clean faces. Among spectators only two values were checked, water's binding among O on Ru and CO's barrier to burning among O on Rh (with 0.44 of a layer, against the measured 0.5), and the mean absolute error was 0.18 eV (20% of the mean size) in rev-vdW-DF2, 0.33 (37%) in r²SCAN+rVV10, 0.18 (21%) in optB88-vdW and 0.27 (30%) in RPBE. These are too few for a pass.", "A lower arrangement may exist. A fragment that is no step's reactant has seldom had such a start.", "Of 161 random states and tops on covered faces, a search twice as long from another seed found one lower by over 0.1 eV for 29 (18%), by 1.12 eV at most, and only a higher one for 25. It found one for 1 of the 2 that had none.", "In 14 random cases with no spin in the narrower cells, VASP's r²SCAN+rVV10 gave the saddles' heights over their two ends within 0.008 eV of this program's on average (1.0% of their mean size), and 0.04 eV at worst."], "search": "The learned potential PET-MAD relaxed 72 starts, and then 32 changes to the lowest. One more had DFT's state on the clean face, held while the spectators settled. Some were set aside, as it bonded to a spectator (7 starts). Another learned potential relaxed the lowest again. DFT relaxed 6 of the proposed structures.", "reaction": "CH4(g) → C* + 2 H2(g)", "its_energy_eV": {"covered": {"rev-vdW-DF2": 2.13, "r²SCAN+rVV10": 2.24, "optB88-vdW": 2.2, "RPBE": 2.56, "range": "0.43 eV, 19% of their mean size (0.11 eV without RPBE)", "signs": "agree"}, "clean": {"rev-vdW-DF2": 1.47, "r²SCAN+rVV10": 1.5, "optB88-vdW": 1.51, "RPBE": 1.95}}, "rise_from_the_clean_face_eV": {"rev-vdW-DF2": 0.66, "r²SCAN+rVV10": 0.74, "optB88-vdW": 0.69, "RPBE": 0.61, "range": "0.13 eV, 19% of their mean size (0.08 eV without RPBE)", "signs": "agree"}, "in_rev-vdW-DF2": {"bonded": "C to 2 Al and 2 Co", "bonded_on_the_clean_face": "C to 3 Al and 2 Co", "bonds_to_the_slab_Å": {"C1–Co(s)": [1.74, 1.74], "C1–Al(s)": [2.22, 2.22]}, "bader_charge_e": -1.07, "work_function_eV": {"the_layer_alone": 5.21, "with_it": 5.23}, "wavenumbers_cm-1": "307 626 646", "moment_of_the_cell_μB": {"the_layer_alone": 1.6, "with_it": 0}, "to_the_nearest_spectators_Å": ["C1–N(l) 4.72", "C1–N(l) 4.72", "C1–N(l) 4.94"], "structure_Å": "C1 0.00 0.00 0.83; Al(s) 1.56 -1.20 -0.19; Al(s) -1.56 1.20 -0.19; Co(s) -0.83 -1.09 -0.24; Co(s) 0.83 1.09 -0.24; N(l) 3.66 -2.97 0.93; N(l) -3.66 2.97 0.93; N(l) 4.92 0.00 0.39"}, "doubts": ["Some of these results are doubtful; see the notes after them."], "notes_on_the_results": {"doubts": ["C* had the program's warning on its electronic state: unconfirmed nonmagnetic state.", "The layer alone has a moment, but r²SCAN+rVV10 would make the whole slab a magnet. So that method ran without spin, and its energy includes rev-vdW-DF2's change with spin, of -0.01 eV.", "The layer alone had the program's warning on its electronic state: unconfirmed state."]}, "run_times": ["a search for a fragment's layers with the learned potential PET-MAD (80 atoms): 1,536 s on 16 vCPUs (AMD EPYC).", "anneals by molecular dynamics, and relaxations with a learned potential, and not DFT (68 atoms): 113 s on one shared H100.", "relaxations with a learned potential, and not DFT, 2 runs (68 to 69 atoms): 1 to 2 s each on one shared H100.", "rev-vdW-DF2 relaxation of a slab in our DFT code, 11 runs (68 to 69 atoms): 27 to 97 s each on 16 vCPUs (AMD EPYC, Intel Xeon).", "rev-vdW-DF2 single point on a slab in our DFT code, with a search for lower electronic states, 4 runs (68 to 69 atoms): 32 to 3,039 s each on 16 vCPUs (AMD EPYC, Intel Xeon).", "a search for a fragment's poses with the learned potential PET-MAD (65 atoms): 69 s on 16 vCPUs (AMD EPYC).", "a search for a fragment's poses among spectators with the learned potential PET-MAD (69 atoms): 238 s on 16 vCPUs (AMD EPYC).", "a search for spectators' places around a held fragment with the learned potential PET-MAD (69 atoms): 56 s on 16 vCPUs (Intel Xeon).", "r²SCAN+rVV10 single point on a slab in our DFT code, with a search for lower electronic states, 2 runs (68 to 69 atoms): 95 to 148 s each on 16 vCPUs (AMD EPYC, Intel Xeon).", "optB88-vdW single point on a slab in our DFT code, with a search for lower electronic states, 2 runs (68 to 69 atoms): 31 to 2,078 s each on 16 vCPUs (AMD EPYC).", "RPBE single point on a slab in our DFT code, with a search for lower electronic states, 2 runs (68 to 69 atoms): 63 to 415 s each on 16 vCPUs (AMD EPYC, Intel Xeon).", "rev-vdW-DF2 force constants of an adsorbate by finite differences in our DFT code (69 atoms): 57 s on 16 vCPUs (AMD EPYC)."]}